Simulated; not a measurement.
{"formula": "Y6P3Se2S", "space_group": "C2/m", "property": "Bader charges", "method": {"name": "r²SCAN, with Bader's analysis of the density", "program": "our DFT code", "known_error": "In our tests on over 100 crystals, our DFT code's and VASP's mean charges of an element differed by 0.01 e in the median, and by about 0.3 e at most, in perchlorates, where our DFT code's match a calculation with all the electrons."}, "notes": ["A Bader charge is not an oxidation state: in a salt it's usually smaller, and in an alloy it also counts how the atoms share the space.", "Our own script averages the atoms' charges, and gives any maximum of the density on a bond between two like atoms of a non-metal or metalloid to those atoms.", "Electrons between the atoms, as in an electride, count as an atom's unless the density has a maximum there."], "values": {"mean_charges_e": {"Y": 1.79, "P": -2.05, "Se": -1.51, "S": -1.58}, "mean_basin_volumes_Å3": {"Y": 15.4, "P": 30.4, "Se": 31.7, "S": 29.3}}, "structure": {"cell": {"a": 17.586, "b": 4.005, "c": 8.081, "beta": 103.93}, "sites": [["Y", "4i", 0.1617, 0, 0.0958], ["Y", "4i", 0.1684, 0, 0.5705], ["Y", "4i", 0.4952, 0, 0.7545], ["P", "2a", 0, 0, 0], ["P", "4i", 0.3327, 0, 0.6656], ["Se", "4i", 0.3336, 0, 0.1665], ["S", "2c", 0, 0, 0.5]], "relaxed_in": "r²SCAN", "starting_structure": "a calculated one from the Alexandria database"}, "ground_state": {"method": "r²SCAN", "program": "our DFT code", "energy_above_hull_meV_per_atom": 4, "magnetic_order": "none"}, "run_times": {"this_property": ["Our DFT code, r²SCAN single point with Bader charges (12 atoms, 288 k-points): 10 s on 16 vCPUs (AMD EPYC)."]}}